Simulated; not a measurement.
{"formula": "Sc5Ru2", "space_group": "C2/c", "property": "plasma frequency and Fermi velocity", "method": {"name": "r²SCAN", "program": "The DFT code and BoltzTraP2 26.3.1", "known_error": "In our tests on 28 metals, its plasma frequencies missed the measured ones by 13% in the median and were mostly too high, most of all in the magnets Fe and FeSn, at 1.7 and 2.6 times the measured."}, "notes": ["BoltzTraP2 interpolated the bands from 1567 irreducible k-points. The sums over the Fermi surface are at 300 K, without spin–orbit coupling. The plasma frequency is Drude's, unscreened. All electrons are taken to have one mean free path λ, which isn't calculated. Correlations that make electrons heavier are left out."], "structure": {"cell": {"a": 14.612, "b": 5.851, "c": 6.879, "beta": 97.41}, "sites": [["Sc", "4e", 0, 0.0868, 0.25], ["Sc", "8f", 0.0931, 0.3802, 0.9149], ["Sc", "8f", 0.2179, 0.0773, 0.3169], ["Ru", "8f", 0.1106, 0.2121, 0.5781]], "relaxed_in": "r²SCAN", "starting_structure": "a calculated one from the Alexandria database"}, "values": {"plasma_frequency_eV": 1.81, "rms_fermi_velocity_1e5_m_per_s": 1.76, "resistivity_times_mean_free_path_1e-16_ohm_m2": 29.2, "lowest_plasma_frequency_eV": 1.46, "highest_plasma_frequency_eV": 2.05, "resistivity_times_mean_free_path_along_best_axis_1e-16_ohm_m2": 23.4, "resistivity_times_mean_free_path_along_worst_axis_1e-16_ohm_m2": 40.5}, "ground_state": {"method": "r²SCAN", "program": "dft", "energy_above_hull_meV_per_atom": 39, "magnetic_order": "none"}, "notes_on_the_results": {"notes": ["The plasma frequency is 2.05 eV at 9° from c, 1.85 along b and 1.46 at 9° from the normal to the bc plane, with a root mean square of 1.81. On their own k-mesh, these sums have 0.84 states per eV and atom at the Fermi level.", "The resistivity times λ is 23.4 × 10⁻¹⁶ Ω m² at 11° from c, 28.3 along b and 40.5 at 11° from the normal to the bc plane, with a harmonic mean of 29.2."]}, "run_times": {"this_property": ["r²SCAN single point with band energies, 8 runs (14 atoms, 162 k-points): from 17 s (bands at 82 k-points) to 46 s (bands at 783 k-points) on 16 vCPUs (AMD EPYC), summing to 4.3 min.", "BoltzTraP2, band interpolation and Boltzmann transport, 4 runs (14 atoms, 10 bands): from 4 s (82 irreducible k-points) to 14 s (1,567 irreducible k-points) on 4 vCPUs (AMD EPYC), summing to 28 s.", "Together these used 71 vCPU-minutes."]}}